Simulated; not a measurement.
{"formula": "Y2Cu3AuGe4", "space_group": "P-4m2", "property": "electric field gradients and quadrupole couplings", "method": {"name": "r²SCAN", "program": "dft", "known_error": "These runs use's own PAW data, which differ from the ground state's."}, "notes": ["The gradients are for atoms at rest. Vzz is the tensor's principal value of largest size. A coupling is the size of eQVzz/h, for the isotope's tabulated quadrupole moment Q (Stone, IAEA, INDC(NDS)-0833, 2021). A site's number counts its element's sites in the structure's order.", "Spin–orbit coupling is left out, which can move the gradients at and beside Au. In our tests it moved some heavy elements' by next to nothing, and Bi's in Bi₂Se₃ by over half."], "structure": {"cell": {"a": 4.137, "c": 10.229}, "sites": [["Y", "2g", 0, 0.5, 0.2523], ["Cu", "1a", 0, 0, 0], ["Cu", "2g", 0, 0.5, 0.6287], ["Au", "1b", 0.5, 0.5, 0], ["Ge", "1c", 0.5, 0.5, 0.5], ["Ge", "1d", 0, 0, 0.5], ["Ge", "2g", 0, 0.5, 0.8562]], "relaxed_in": "r²SCAN", "starting_structure": "a calculated one from the Alexandria database"}, "values": {"sites": {"Y": {"Vzz_1e21_V_per_m2": 2.54, "asymmetry": 0.29}, "Cu1": {"Vzz_1e21_V_per_m2": -0.31, "asymmetry": 0.0, "isotope": "63Cu", "quadrupole_coupling_size_MHz": 1.67, "highest_NQR_line_MHz": 0.836}, "Cu2": {"Vzz_1e21_V_per_m2": -0.59, "asymmetry": 0.66, "isotope": "63Cu", "quadrupole_coupling_size_MHz": 3.16, "highest_NQR_line_MHz": 1.69}, "Au": {"Vzz_1e21_V_per_m2": -4.85, "asymmetry": 0.0, "Vzz_axis": "along c", "isotope": "197Au", "quadrupole_coupling_size_MHz": 64.2, "highest_NQR_line_MHz": 32.1}, "Ge1": {"Vzz_1e21_V_per_m2": -10.5, "asymmetry": 0.0, "isotope": "73Ge", "quadrupole_coupling_size_MHz": 49.6, "highest_NQR_line_MHz": 8.27}, "Ge2": {"Vzz_1e21_V_per_m2": -11.0, "asymmetry": 0.0, "isotope": "73Ge", "quadrupole_coupling_size_MHz": 52.1, "highest_NQR_line_MHz": 8.68}, "Ge3": {"Vzz_1e21_V_per_m2": 2.04, "asymmetry": 0.14, "isotope": "73Ge", "quadrupole_coupling_size_MHz": 9.66, "highest_NQR_line_MHz": 1.61}}}, "ground_state": {"method": "r²SCAN", "program": "dft", "energy_above_hull_meV_per_atom": 60, "magnetic_order": "none"}, "notes_on_the_results": {"notes": ["By Löwdin's projections in the DFT code, Au's d orbitals hold 9.57 electrons, and dxy + dx²−y² − (dxz + dyz)/2 − dz² is +0.04, with z along the axis of Vzz. These counts move charge from anions to cations, so they compare only between sites with like neighbours, and to about 0.03 electron. A positive imbalance makes Vzz more positive, but uneven p orbitals, which aren't counted, often outweigh it.", "The gradient at Au is less sure than the known error says. Those of linear gold(I) were 11 to 38% too small, and those of square-planar gold(III) up to 1.9 mm/s off, most of all where the measured one is near zero.", "At Y, Cu1, Cu2, Ge1, Ge2 and Ge3, a coarser mesh of k-points may change the gradient by up to a quarter, or by 0.04 × 10²¹ V/m² where it is small."]}, "run_times": {"this_property": ["r²SCAN single point with electric field gradients (10 atoms, 2,250 k-points): 96 s on 4 vCPUs (Intel Xeon).", "r²SCAN single point with electric field gradients on a coarser k-mesh as a check (10 atoms, 1,024 k-points): 46 s on 4 vCPUs (Intel Xeon).", "r²SCAN single point (10 atoms, 486 k-points): 32 s on 4 vCPUs (AMD EPYC).", "Together these used 12 vCPU-minutes."]}}